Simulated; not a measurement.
{"formula": "La2GeO4Se", "space_group": "Pbcm", "property": "electric field gradients and quadrupole couplings", "method": {"name": "r²SCAN", "program": "dft", "known_error": "In our tests on 74 crystals, 83 quadrupole couplings of various elements lay typically 10% from the measured ones, and within 25% four times in five, though small ones can be far off."}, "notes": ["The gradients are for atoms at rest. Vzz is the tensor's principal value of largest size. A coupling is the size of eQVzz/h, for the isotope's tabulated quadrupole moment Q (Stone, IAEA, INDC(NDS)-0833, 2021). A site's number counts its element's sites in the structure's order.", "The remaining notes are on the crystal's structure and ground state.", "The gap in r²SCAN is typically 20 to 30% too narrow, by our tests."], "values": {"sites": {"La1": {"Vzz_1e21_V_per_m2": 17.9, "asymmetry": 0.52, "Vzz_axis": "at 83° to its shortest bond (to O)", "isotope": "139La", "quadrupole_coupling_size_MHz": 89.4, "highest_NQR_line_MHz": 18.6}, "La2": {"Vzz_1e21_V_per_m2": 13.8, "asymmetry": 0.02, "Vzz_axis": "at 71° to its shortest bond (to O)", "isotope": "139La", "quadrupole_coupling_size_MHz": 68.5, "highest_NQR_line_MHz": 14.7}, "Ge": {"Vzz_1e21_V_per_m2": 6.2, "asymmetry": 0.13, "isotope": "73Ge", "quadrupole_coupling_size_MHz": 29.4, "highest_NQR_line_MHz": 4.89}, "O1": {"Vzz_1e21_V_per_m2": 8.54, "asymmetry": 0.04, "isotope": "17O", "quadrupole_coupling_size_MHz": 5.29, "highest_NQR_line_MHz": 1.59}, "O2": {"Vzz_1e21_V_per_m2": 8.03, "asymmetry": 0.08, "isotope": "17O", "quadrupole_coupling_size_MHz": 4.97, "highest_NQR_line_MHz": 1.49}, "Se": {"Vzz_1e21_V_per_m2": -3.1, "asymmetry": 0.75}}}, "structure": {"cell": {"a": 6.397, "b": 7.41, "c": 11.411}, "sites": [["La", "4c", 0.1053, 0.25, 0], ["La", "4d", 0.3688, 0.5315, 0.25], ["Ge", "4c", 0.61, 0.25, 0], ["O", "8e", 0.2245, 0.5691, 0.0361], ["O", "8e", 0.4403, 0.2402, 0.6217], ["Se", "4d", 0.0828, 0.8836, 0.25]], "relaxed_in": "r²SCAN", "starting_structure": "a guess, made by putting other elements into another crystal's structure, and relaxing or resizing it with learned potentials"}, "ground_state": {"method": "r²SCAN", "program": "dft", "energy_above_hull_meV_per_atom": 0, "magnetic_order": "none"}, "run_times": {"this_property": ["r²SCAN single point with electric field gradients (32 atoms, 90 k-points): 22 s on 16 vCPUs (AMD EPYC)."]}}